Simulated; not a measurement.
{"formula": "Hf2CuB2", "space_group": "Cmmm", "property": "electric field gradients and quadrupole couplings", "method": {"name": "r²SCAN", "program": "dft", "known_error": "In our tests on 74 crystals, 83 quadrupole couplings of various elements lay typically 10% from the measured ones, and within 25% four times in five, though small ones can be far off."}, "notes": ["The gradients are for atoms at rest. Vzz is the tensor's principal value of largest size. A coupling is the size of eQVzz/h, for the isotope's tabulated quadrupole moment Q (Stone, IAEA, INDC(NDS)-0833, 2021).", "Spin–orbit coupling is left out, which can move the gradients at and beside Hf. In our tests it moved some heavy elements' by next to nothing, and Bi's in Bi₂Se₃ by over half."], "caution": "Some of these results are doubtful; see the notes after them.", "values": {"sites": {"Hf": {"Vzz_1e21_V_per_m2": -5.21, "asymmetry": 0.1, "isotope": "177Hf", "quadrupole_coupling_size_MHz": 424, "highest_NQR_line_MHz": 90.9}, "Cu": {"Vzz_1e21_V_per_m2": -3.55, "asymmetry": 0.19, "Vzz_axis": "along c", "isotope": "63Cu", "quadrupole_coupling_size_MHz": 18.9, "highest_NQR_line_MHz": 9.5}, "B": {"Vzz_1e21_V_per_m2": 0.47, "asymmetry": 0.02, "isotope": "11B", "quadrupole_coupling_size_MHz": 0.461, "highest_NQR_line_MHz": 0.23}}}, "structure": {"cell": {"a": 3.135, "b": 11.626, "c": 3.473}, "sites": [["Hf", "4i", 0, 0.1363, 0], ["Cu", "2c", 0.5, 0, 0.5], ["B", "4j", 0, 0.287, 0.5]], "relaxed_in": "r²SCAN", "starting_structure": "a calculated one from the Open Quantum Materials Database"}, "ground_state": {"method": "r²SCAN", "program": "dft", "energy_above_hull_meV_per_atom": 40, "magnetic_order": "none"}, "notes_on_the_results": {"notes": ["By Löwdin's projections, Cu's d orbitals hold 9.61 electrons, and dxy + dx²−y² − (dxz + dyz)/2 − dz² is −0.05, with z along the axis of Vzz. These counts move charge from anions to cations, so they compare only between sites with like neighbours, and to about 0.03 electron. A positive imbalance makes Vzz more positive, but uneven p orbitals, which aren't counted, often outweigh it.", "At Hf and B, a coarser mesh of k-points may change the gradient by up to a quarter, or by 0.04 × 10²¹ V/m² where it is small."]}, "run_times": {"this_property": ["r²SCAN single point with electric field gradients (5 atoms, 5,880 k-points): 17 s on 16 vCPUs (AMD EPYC).", "r²SCAN single point with electric field gradients (5 atoms, 2,880 k-points): 32 s on 4 vCPUs (AMD EPYC).", "r²SCAN single point (5 atoms, 1,512 k-points): 26 s on 4 vCPUs (AMD EPYC).", "Together these used 8.4 vCPU-minutes."]}}